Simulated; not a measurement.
{"formula": "InGaCl3", "space_group": "P2_1/c", "property": "orbital make-up of the electronic states", "method": {"name": "r²SCAN+rVV10, with Löwdin's projections of the states", "program": "our DFT code", "known_error": "In our tests on 61 crystals, our DFT code and VASP agreed within 0.05 eV on a centre and 1 point on a share nine times in ten, but another choice of orbitals often changes a share by 10 to 60% of itself, and typically moves a centre by 0.1 eV, or by 0.3 for an early metal's d and 0.7 for a metal's p."}, "notes": ["Our DFT code projects the states on free atoms' orbitals, made orthogonal by Löwdin's method, and our own script averages over energy, so counts and shares are approximate.", "A shell's centre is the mean energy of the middle 80% of its filled states, over all its element's atoms, and its marks are the means around their 10% and 90% points. Its count includes its share of the bonds, so a formally empty shell has one too.", "Energies are from the valence-band top, and states are counted down to −17 eV. A shell may have gaps between its marks, so its centre is a mean and needn't be a level. Weight in a distant band can pull a mark far out, and the centre too.", "The shares of the highest filled and the lowest empty state are means over any states that are degenerate with them. Those within 0.3 eV can differ, since a flatter band nearby can outweigh that state.", "The rest of the states lies in shells that aren't named, such as most elements' outer s, or in no orbital, as between the atoms.", "These states are calculated without spin–orbit coupling, which would split In 5p.", "The remaining notes are on the crystal's structure and ground state.", "The gap of a halide in r²SCAN+rVV10 is typically 25 to 35% too narrow, by our tests."], "caution": "The crystal's structure or ground state is in some doubt; see the notes after the results.", "values": {"filled_shells": {"In 5s": {"electrons_per_atom": 1.9, "centre_eV": -1.88, "lower_mark_eV": -4.5, "upper_mark_eV": -0.2}, "In 5p": {"electrons_per_atom": 0.7, "centre_eV": null, "lower_mark_eV": null, "upper_mark_eV": -1.5}, "Ga 4s": {"electrons_per_atom": 1.0, "centre_eV": -6.74, "lower_mark_eV": -15.2, "upper_mark_eV": -1.3}, "Ga 4p": {"electrons_per_atom": 1.6, "centre_eV": null, "lower_mark_eV": null, "upper_mark_eV": -1.0}, "Cl 3p": {"electrons_per_atom": 5.4, "centre_eV": -2.8, "lower_mark_eV": -4.7, "upper_mark_eV": -1.4}}, "shares_within_0.3_eV_of_the_valence_band_top_percent": {"Cl 3p": 46, "In 5s": 41, "Ga 4p": 6, "Ga 4s": 3, "In 5p": 2, "the rest": 2}, "shares_within_0.3_eV_of_the_conduction_band_bottom_percent": {"In 5p": 58, "Ga 4p": 15, "Cl 3p": 11, "Ga 4s": 5, "In 5s": 1, "the rest": 11}, "shares_of_the_highest_filled_state_percent": {"Cl 3p": 47, "In 5s": 41, "Ga 4p": 6, "Ga 4s": 3, "In 5p": 2, "the rest": 2}, "shares_of_the_lowest_empty_state_percent": {"In 5p": 58, "Ga 4p": 16, "Cl 3p": 11, "Ga 4s": 3, "the rest": 11}}, "structure": {"cell": {"a": 6.891, "b": 8.469, "c": 11.671, "beta": 121.81}, "sites": [["In", "4e", 0.1959, 0.1219, 0.2462], ["Ga", "4e", 0.1424, 0.5974, 0.0621], ["Cl", "4e", 0.0235, 0.1796, 0.9236], ["Cl", "4e", 0.3373, 0.682, 0.9704], ["Cl", "4e", 0.4023, 0.5186, 0.2713]], "relaxed_in": "r²SCAN+rVV10", "starting_structure": "a calculated one from the Open Quantum Materials Database"}, "ground_state": {"method": "r²SCAN+rVV10", "program": "our DFT code", "energy_above_hull_meV_per_atom": 7, "magnetic_order": "none"}, "notes_on_the_results": {"notes": ["Part of In 5p lies far down, among the s bands, which pull its lower mark down to −15.5 eV, and can pull its centre too, which comes out at −4.95 eV, so neither is given as a value.", "Part of Ga 4p lies far down, among the s bands, which pull its lower mark down to −15.5 eV, and can pull its centre too, which comes out at −5.95 eV, so neither is given as a value.", "The remaining notes are on the crystal's structure and ground state.", "Learned potentials relaxed some other structures of this formula and put them higher, and DFT didn't calculate them, so one may still be lower."]}, "run_times": {"this_property": ["Our DFT code, r²SCAN+rVV10 single point with density of states (20 atoms, 36 k-points, 336-point k-mesh for the density of states): 54 s on 16 vCPUs (Intel Xeon)."]}}